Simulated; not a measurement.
{"material": "Bi₂Te₃ on InSe", "family": "stacked monolayers of unlike semiconductors", "design": {"first": "InSe", "second": "Bi2Te3"}, "what": "The band offsets of one monolayer on another. The barrier for an electron is the second sheet's conduction edge less the first's, and for a hole the first's valence edge less the second's. Where a sheet's two faces are of different elements, the one named last faces the other sheet. A polar sheet's free structure may be given either way up. No sheet's stability was tested. Structures are Cartesian, in Å.", "method": "The programs are VASP 6.6.1 (our patched build r9) and our DFT code, both without spin polarisation. Each free sheet is relaxed in r²SCAN+rVV10 in VASP, within its structure type, after a rough relaxation in PBEsol. Its band edges against the vacuum are from HSE06 in VASP, plus a shift by spin–orbit coupling. Its r²SCAN edges, which are given for comparison, are also VASP's, without the coupling. For InSe, the spin–orbit shift is from r²SCAN in VASP. For Bi₂Te₃, the spin–orbit shift is the difference between HSE06's bands with and without the coupling, in our DFT code. That sheet's bands are then interpolated onto a finer k-mesh, with the help of r²SCAN's bands with the coupling, also from our DFT code. A slightly strained common cell gives the spacing, the binding and the dipole that joining makes, which is added to the offsets. The stack is relaxed in r²SCAN+rVV10 in VASP, with no dipole correction, and then in our DFT code, with a dipole correction, to forces of 0.03 eV/Å. Its binding and dipole are from single points in r²SCAN+rVV10 in our DFT code, with a dipole correction and without spin–orbit coupling. The common cell stands for a twisted or incommensurate stack, on which the spacing and binding depend. The sheets' mixing of states and screening of each other are left out, as are excitons, and an alloy is one ordered cell. The check against measurements used only VASP, with spin–orbit shifts from r²SCAN, so the steps in our DFT code are untested against measurement.", "check_against_measurements": {"summary": "No barrier for electrons was scored against a measurement in this family. Five between dichalcogenides of Mo, W or Pt were missed by 0.07 eV on average (Baranowski 2017, Li 2021, Catanzaro 2023, Zhao 2024, Zhang 2025). The one that was found for another sheet, from MoS₂ into BN, is converted from two measurements for holes that disagree (Xing 2020, Huberich 2026), and the calculation is 1.3 eV under their mean. The barrier for holes failed its check, mostly through doubtful measurements that it missed by up to 2.8 eV, as from WSe₂ into SnS₂ (Zribi 2019). It was 0.4 to 0.5 eV too small into BN from three dichalcogenides (Ulstrup 2019, Sushko 2020, Magorrian 2022), and 0.4 too large from MoSe₂ into PbI₂ (Xiao 2020). From WS₂ into GaS it is 0.97 eV, against 0.58 for stoichiometric GaS and 0.92 for a sulphur-poor film (Lu 2021). The least change below is a guess from those misses. No binding energy was checked.", "properties": {"barrier for electrons": {"bar": "unchecked", "least_change_taken_as_resolved": "0.6 eV"}}, "failed": {"barrier for holes": "an error in a change of 1.12 eV, against a bar of 0.35 and 1.07 for predicting no change, mostly through three doubtful measurements among nine"}}, "first": {"name": "InSe", "formula": "InSe", "structure_type": "like GaSe, with pairs of bonded cations", "edges_against_the_facing_vacuum_eV": {"r2SCAN": {"valence": -6.247, "conduction": -4.191}, "HSE06": {"valence": -6.51, "conduction": -4.098}, "HSE06_with_spin_orbit_shift": {"valence": -6.481, "conduction": -4.092}}, "edges_in_this_cell's_zone": ["0.26 Å⁻¹ from Γ", "Γ"], "gap_eV": 2.388, "least_direct_gap_eV": 2.426, "vacuum_rise_from_far_to_facing_side_eV": 0.0, "before_relaxing": {"symbols": ["Se", "In", "In", "Se"], "cell": [[4.0348, 0.0, 0.0], [-2.0174, 3.494239, 0.0], [0.0, 0.0, 19.238218]], "positions": [[0.0, 2.329493, 7.0], [0.0, 0.0, 8.199109], [0.0, 0.0, 11.039109], [0.0, 2.329493, 12.238218]]}, "relaxed": {"symbols": ["Se", "In", "In", "Se"], "cell": [[4.011502, 0.0, 0.0], [-2.005751, 3.474063, 0.0], [0.0, 0.0, 19.338105]], "positions": [[-0.0, 2.316042, 7.0], [-0.0, 0.0, 8.276036], [-0.0, 0.0, 11.062069], [-0.0, 2.316042, 12.338105]]}}, "second": {"name": "Bi2Te3", "formula": "Bi2Te3", "structure_type": "five planes, like Bi₂Te₃", "edges_against_the_facing_vacuum_eV": {"r2SCAN": {"valence": -5.629, "conduction": -4.309}, "HSE06": {"valence": -5.79, "conduction": -4.307}, "HSE06_with_spin_orbit_shift": {"valence": -5.586, "conduction": -5.146}}, "edges_in_this_cell's_zone": ["0.28 Å⁻¹ from Γ", "Γ"], "gap_eV": 0.439, "least_direct_gap_eV": 0.609, "vacuum_rise_from_far_to_facing_side_eV": -0.0, "before_relaxing": {"symbols": ["Te", "Bi", "Te", "Bi", "Te"], "cell": [[4.5, 0.0, 0.0], [-2.25, 3.897114, 0.0], [0.0, 0.0, 20.0]], "positions": [[0.0, 0.0, 7.0], [0.0, 2.598076, 8.5], [2.25, 1.299038, 10.0], [0.0, 0.0, 11.5], [0.0, 2.598076, 13.0]]}, "relaxed": {"symbols": ["Te", "Bi", "Te", "Bi", "Te"], "cell": [[4.37051, 0.0, 0.0], [-2.185255, 3.784972, 0.0], [0.0, 0.0, 21.554565]], "positions": [[0.0, 0.0, 7.0], [-0.0, 2.523315, 8.7212], [2.185255, 1.261657, 10.777283], [-0.0, 0.0, 12.833365], [0.0, 2.523315, 14.554565]]}}, "alignment": "type I, with both carriers lowest in Bi₂Te₃", "barriers_from_first_into_second_eV": {"electron": -1.073, "hole": -0.876}, "stack": {"principal_strains": [[-0.0194, -0.0194], [0.0206, 0.0206]], "spacing_A": 3.524, "rigid_binding_meV_per_A2": 12.49, "rise_of_second_sheet_by_the_dipole_eV": -0.019, "before_relaxing": {"symbols": ["Se", "In", "In", "Se", "Se", "In", "In", "Se", "Se", "In", "In", "Se", "Se", "In", "In", "Se", "Se", "In", "In", "Se", "Se", "In", "In", "Se", "Se", "In", "In", "Se", "Se", "In", "In", "Se", "Se", "In", "In", "Se", "Te", "Bi", "Te", "Bi", "Te", "Te", "Bi", "Te", "Bi", "Te", "Te", "Bi", "Te", "Bi", "Te", "Te", "Bi", "Te", "Bi", "Te", "Te", "Bi", "Te", "Bi", "Te", "Te", "Bi", "Te", "Bi", "Te", "Te", "Bi", "Te", "Bi", "Te"], "cell": [[11.801246, 0.0, 0.0], [-5.900623, 10.22018, 0.0], [0.0, 0.0, 30.32167]], "positions": [[-0.0, 2.271151, 7.0], [0.0, 0.0, 8.276036], [0.0, 0.0, 11.062069], [-0.0, 2.271151, 12.338105], [-1.966874, 5.677878, 7.0], [-1.966874, 3.406727, 8.276036], [-1.966874, 3.406727, 11.062069], [-1.966874, 5.677878, 12.338105], [-3.933749, 9.084604, 7.0], [-3.933749, 6.813453, 8.276036], [-3.933749, 6.813453, 11.062069], [-3.933749, 9.084604, 12.338105], [3.933748, 2.271151, 7.0], [3.933749, 0.0, 8.276036], [3.933749, 0.0, 11.062069], [3.933748, 2.271151, 12.338105], [1.966874, 5.677878, 7.0], [1.966874, 3.406727, 8.276036], [1.966874, 3.406727, 11.062069], [1.966874, 5.677878, 12.338105], [-0.0, 9.084604, 7.0], [-0.0, 6.813453, 8.276036], [-0.0, 6.813453, 11.062069], [-0.0, 9.084604, 12.338105], [7.867497, 2.271151, 7.0], [7.867497, 0.0, 8.276036], [7.867497, 0.0, 11.062069], [7.867497, 2.271151, 12.338105], [5.900623, 5.677878, 7.0], [5.900623, 3.406727, 8.276036], [5.900623, 3.406727, 11.062069], [5.900623, 5.677878, 12.338105], [3.933748, 9.084604, 7.0], [3.933748, 6.813453, 8.276036], [3.933748, 6.813453, 11.062069], [3.933748, 9.084604, 12.338105], [7.896515, 1.630026, 23.32167], [5.367676, 1.14335, 21.60047], [6.210623, 3.576727, 19.544387], [7.896515, 1.630026, 17.488305], [5.367676, 1.14335, 15.767105], [7.053569, 6.010103, 23.32167], [4.52473, 5.523427, 21.60047], [5.367677, 7.956804, 19.544387], [7.053569, 6.010103, 17.488305], [4.52473, 5.523427, 15.767105], [3.681784, 3.090051, 23.32167], [1.152946, 2.603376, 21.60047], [1.995892, 5.036752, 19.544387], [3.681784, 3.090051, 17.488305], [1.152946, 2.603376, 15.767105], [0.31, 0.17, 23.32167], [3.681784, 9.903504, 21.60047], [10.425354, 2.116701, 19.544387], [0.31, 0.17, 17.488305], [3.681784, 9.903504, 15.767105], [2.838838, 7.470128, 23.32167], [0.309999, 6.983453, 21.60047], [1.152946, 9.416829, 19.544387], [2.838838, 7.470128, 17.488305], [0.309999, 6.983453, 15.767105], [-0.532946, 4.550077, 23.32167], [8.739461, 4.063402, 21.60047], [-2.218838, 6.496778, 19.544387], [-0.532946, 4.550077, 17.488305], [8.739461, 4.063402, 15.767105], [-1.375893, 8.930154, 23.32167], [-3.904731, 8.443479, 21.60047], [2.838839, 0.656675, 19.544387], [-1.375893, 8.930154, 17.488305], [-3.904731, 8.443479, 15.767105]]}, "relaxed": {"symbols": ["Se", "In", "In", "Se", "Se", "In", "In", "Se", "Se", "In", "In", "Se", "Se", "In", "In", "Se", "Se", "In", "In", "Se", "Se", "In", "In", "Se", "Se", "In", "In", "Se", "Se", "In", "In", "Se", "Se", "In", "In", "Se", "Te", "Bi", "Te", "Bi", "Te", "Te", "Bi", "Te", "Bi", "Te", "Te", "Bi", "Te", "Bi", "Te", "Te", "Bi", "Te", "Bi", "Te", "Te", "Bi", "Te", "Bi", "Te", "Te", "Bi", "Te", "Bi", "Te", "Te", "Bi", "Te", "Bi", "Te"], "cell": [[11.801246, 0.0, 0.0], [-5.900623, 10.22018, 0.0], [0.0, 0.0, 30.450211]], "positions": [[-0.013059, 2.290661, 7.048305], [-0.00712, 0.002915, 8.327652], [-0.015281, 0.004932, 11.097522], [-0.033268, 2.253935, 12.45259], [-1.951823, 5.681206, 7.05526], [-1.97919, 3.415415, 8.379898], [-1.995011, 3.421652, 11.166469], [-1.96427, 5.693431, 12.495182], [-3.919256, 9.091998, 7.04372], [7.878285, 6.818688, 8.357267], [7.890421, 6.822697, 11.136252], [-3.939963, 9.115509, 12.414107], [3.931398, 2.285198, 7.059732], [3.944703, 0.011064, 8.36711], [3.955976, 0.02519, 11.149011], [3.918169, 2.285052, 12.492742], [1.958345, 5.672653, 7.056208], [1.956945, 3.406273, 8.379764], [1.949094, 3.406093, 11.166236], [1.977082, 5.669793, 12.499547], [0.003695, 9.078726, 7.057781], [0.005923, 6.81509, 8.390121], [0.011979, 6.817642, 11.180871], [-0.001987, 9.092873, 12.497517], [7.862672, 2.268767, 7.06229], [7.867304, -0.003972, 8.376146], [7.864019, -0.007171, 11.161166], [7.863416, 2.254028, 12.499852], [5.912073, 5.667191, 7.053968], [5.901159, 3.404091, 8.387527], [5.902698, 3.39977, 11.176368], [5.935412, 5.686605, 12.466091], [3.919464, 9.068507, 7.045271], [3.936642, 6.795095, 8.361451], [3.941639, 6.774257, 11.141895], [3.9496, 9.054394, 12.428571], [7.899051, 1.628544, 23.387687], [5.369514, 1.142966, 21.71371], [6.208888, 3.575622, 19.713693], [7.891749, 1.638223, 17.675554], [5.377112, 1.139822, 15.982439], [7.052269, 6.010389, 23.386725], [4.522682, 5.519769, 21.712613], [5.361606, 7.956849, 19.683524], [7.048338, 5.998306, 17.678934], [4.506251, 5.522953, 15.993936], [3.6807, 3.092177, 23.38777], [1.152159, 2.603357, 21.712476], [1.994884, 5.04049, 19.682569], [3.687811, 3.08743, 17.671285], [1.184619, 2.604374, 15.99802], [0.311683, 0.168754, 23.385177], [3.680585, 9.904194, 21.711661], [10.43107, 2.121749, 19.688984], [0.312654, 0.174276, 17.688563], [3.675328, 9.933435, 16.015779], [2.835674, 7.474939, 23.386208], [0.310816, 6.983091, 21.713399], [1.148406, 9.417287, 19.694216], [2.828883, 7.469645, 17.665458], [0.303079, 6.983697, 15.970585], [-0.52868, 4.548782, 23.386679], [8.73763, 4.065017, 21.713459], [-2.217666, 6.488744, 19.682938], [-0.531556, 4.552951, 17.652511], [8.733915, 4.058199, 15.982331], [-1.380684, 8.924282, 23.386995], [-3.903194, 8.442632, 21.711768], [2.843878, 0.653038, 19.69243], [-1.367438, 8.92559, 17.666532], [-3.909982, 8.417385, 16.024071]]}}, "run_times": ["HSE06 bands of a free sheet in our DFT code, on 12×12 k-points (5 atoms): 51 s on 16 vCPUs (AMD EPYC).", "HSE06 bands of a free sheet with spin–orbit coupling in our DFT code, on 12×12 k-points (5 atoms): 3,155 s on 16 vCPUs (Intel Xeon).", "r²SCAN bands of a free sheet with spin–orbit coupling in our DFT code, on 24×24 k-points (5 atoms): 75 s on 16 vCPUs (Intel Xeon).", "relaxation in r²SCAN+rVV10, in our DFT code (71 atoms): 45 s on 16 vCPUs (AMD EPYC).", "single point in r²SCAN+rVV10, in our DFT code (71 atoms): 31 s on 16 vCPUs (AMD EPYC).", "single point in r²SCAN+rVV10, in our DFT code, 2 runs (35 to 36 atoms): 24 to 71 s each on 8 vCPUs (AMD EPYC, Intel Xeon)."]}